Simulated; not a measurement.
{"material": "amorphous SiO₂/largely crystalline HfO₂ with an oxide layer of 75% B and 25% Ga", "family": "dipole layers between amorphous silica and largely crystalline hafnia", "design": {"dopant": "B", "codopant": "Ga", "share": 25}, "added_cations_1e14_per_cm2": {"B": 5.44, "Ga": 1.81}, "method": "Learned potentials made this structure. NEP89 quenched the two films, and PET-MAD relaxed them, and then, with every mass set to 25 u, melted the middle of the stack at 5000 K, held it at 3200 K for 4.5 ps, cooled it to 1400 K in 9 ps and then to 100 K, and relaxed it. r²SCAN at 500 eV (PAW, Γ point, dipole correction) then relaxed it for up to 12 steps, towards 0.12 eV/Å. Atoms tagged 0 stayed where the potentials put them, and those tagged 2 moved as one body. The undoped stacks' and crystalline oxides' values were calculated beforehand in the DFT code, with the same PAW files. A threshold shift is the vacuum step of a blank, which is the same stack with a layer of HfO₂, less this stack's.", "check_against_measurements": "This method missed its check: for six elements, differences between mean shifts were 0.32 V off, where 0.25 was allowed and predicting no change gives 0.44. That supports a large change's direction, and not its size. The other quantities are unchecked. No measured shift was compared for B. No measured shift was compared for Ga.", "limits": "There is no silicon channel, gate metal or fixed charge, and the layer was put at the interface by hand. The potentials have no explicit long-range electrostatics. PET-MAD's energies favour large dipoles more than r²SCAN's do, so it probably exaggerates differences between layers. The slab's free faces can set its gap. The melt's height is fixed by an assumed volume for each oxide, which the added thickness mostly repeats.", "note": "This is one small glass. Its step scatters from glass to glass by 0.6 to 1.2 V, depending on the layer, so only the mean of many is a prediction. A state's shares are as the DFT code divides it among the atoms, and another division would give other shares.", "zero_of_the_shifts": "The blank only adds HfO₂ to HfO₂, which should shift nothing, yet its vacuum step lies 0.26 ± 0.05 V from that of the stack with no layer, for an unknown cause. So the zero of these shifts is unsure by about that much, and those from the blank were mostly more negative than the measured ones.", "threshold_shift_of_all_cells_V": {"mean": 0.026, "standard_error": 0.08, "cells": 128, "mean_from_the_stack_with_no_layer": 0.29}, "r2SCAN": {"vacuum_step_hafnia_less_silica_eV": -1.913, "slab_gap_eV": 4.411, "highest_filled_state_shares": {"Si": 0.0, "O": 0.94, "Hf": 0.03, "B": 0.02, "Ga": 0.01}, "lowest_empty_state_shares": {"Si": 0.0, "O": 0.39, "Hf": 0.61, "B": 0.0, "Ga": 0.0}, "threshold_shift_V": 0.521, "largest_force_left_eV_per_angstrom": 0.092, "dopants": {"B": {"effective_coordination_number": 3.12, "oxygen_bond_angstrom": 1.393, "share_of_its_oxygens_on_Si": 0.11, "share_of_its_oxygens_on_Hf": 0.67}, "Ga": {"effective_coordination_number": 3.84, "oxygen_bond_angstrom": 1.852, "share_of_its_oxygens_on_Si": 0.0, "share_of_its_oxygens_on_Hf": 0.62}}, "Si_O_Si_bridges": 47, "oxygens_on_one_Si": 2, "O_O_bonds": 0}, "structure_from_the_learned_potentials": {"cell_angstrom": [10.5, 10.5, 29.0], "elements": "Si O O O O O O O O O Si Si O Si O O O O O Si O O Si Si Si O O Si O O O O O Si Si Si Si O O O Si O Si O O Si O Si O O O O O O O Si Si O O Si O Si Si O O Si O O O O O Si Hf Hf O Hf Hf O O O Hf O Hf O O O O O O O O O O O Hf Hf O O O O O O O O O O O Hf O O O Hf O Hf Hf O Hf O O Hf O Hf Hf O O Hf O O Hf O O Hf Hf O Hf O O O Hf O Hf O O Hf B O B O O O O O B Ga O O B B O O O B O Ga", "tags": "01001000000011111010000110011010001111010101011010101011001001100001111011121212221222222221112211222112122112121211121212221112211121211112122111111111111111111111", "positions_angstrom": [[1.001, 0.464, 6.431], [0.808, 9.209, 10.126], [0.733, 9.462, 5.805], [10.414, 1.648, 6.09], [2.857, 8.67, 11.862], [9.079, 9.995, 8.769], [3.467, 5.588, 7.644], [7.79, 6.24, 5.443], [2.524, 7.428, 5.818], [0.857, 7.606, 7.756], [3.625, 1.691, 6.895], [9.263, 5.832, 6.026], [1.104, 3.938, 14.528], [4.216, 9.502, 11.727], [6.019, 2.003, 12.517], [7.508, 4.06, 12.357], [7.307, 6.635, 11.817], [1.061, 4.887, 7.993], [1.009, 10.442, 12.384], [0.24, 6.236, 8.386], [2.949, 3.075, 7.382], [9.174, 3.035, 8.123], [0.988, 7.881, 6.154], [8.103, 5.268, 11.489], [2.513, 3.734, 11.239], [4.939, 6.402, 5.495], [7.831, 2.153, 6.065], [0.714, 1.411, 11.691], [0.266, 6.379, 9.968], [4.55, 7.909, 7.576], [4.793, 1.851, 10.273], [6.599, 3.22, 8.123], [0.977, 0.293, 8.037], [2.572, 4.368, 8.256], [7.459, 2.48, 12.009], [0.046, 10.397, 9.311], [0.478, 6.108, 11.548], [7.476, 8.999, 10.615], [10.41, 6.859, 5.434], [5.444, 8.548, 12.22], [3.802, 6.824, 6.61], [7.765, 2.352, 10.403], [9.294, 2.764, 6.499], [8.055, 4.823, 9.896], [5.089, 1.95, 6.227], [6.466, 7.839, 11.167], [3.002, 4.237, 9.787], [7.906, 3.385, 9.1], [1.884, 2.257, 10.928], [3.947, 0.714, 8.129], [3.395, 4.756, 16.226], [9.305, 6.053, 7.65], [10.268, 1.065, 10.414], [6.349, 5.993, 7.605], [1.652, 5.002, 11.803], [4.57, 1.916, 11.884], [7.565, 9.588, 9.099], [6.233, 4.165, 5.669], [0.645, 7.59, 12.231], [6.339, 5.727, 5.999], [6.504, 0.295, 8.873], [4.97, 0.551, 9.332], [1.291, 8.986, 11.66], [2.498, 0.951, 5.984], [7.126, 8.416, 8.08], [6.422, 2.822, 6.536], [9.533, 4.225, 5.774], [9.606, 5.452, 12.055], [5.677, 7.185, 9.9], [3.741, 3.286, 12.224], [4.504, 9.747, 10.152], [5.906, 7.376, 8.31], [1.66, 2.759, 19.377], [8.862, 2.646, 19.368], [1.982, 6.253, 17.586], [8.803, 6.94, 23.138], [5.218, 7.504, 19.616], [1.799, 8.194, 21.553], [5.108, 0.849, 18.37], [1.802, 0.219, 21.748], [3.552, 9.606, 22.037], [5.302, 8.194, 21.555], [5.491, 5.316, 16.476], [0.055, 5.79, 23.561], [3.552, 2.983, 23.508], [8.802, 5.467, 21.752], [0.052, 8.23, 23.51], [5.3, 2.943, 21.552], [7.048, 2.982, 23.507], [7.051, 8.232, 23.513], [3.553, 0.543, 23.562], [0.661, 10.156, 16.149], [3.578, 3.367, 19.635], [8.878, 1.087, 17.889], [3.552, 4.355, 22.037], [0.052, 9.604, 22.04], [0.325, 2.499, 12.792], [2.546, 6.868, 15.414], [0.053, 2.981, 23.506], [7.051, 0.542, 23.566], [1.802, 2.944, 21.552], [7.056, 6.691, 20.183], [0.024, 4.085, 19.82], [3.553, 5.792, 23.564], [3.544, 9.168, 19.902], [8.801, 8.194, 21.555], [5.304, 0.218, 21.748], [0.052, 10.453, 18.338], [5.931, 5.885, 18.369], [5.301, 5.469, 21.748], [1.206, 3.649, 17.588], [7.052, 9.605, 22.042], [3.996, 0.473, 12.404], [1.804, 6.939, 23.135], [5.481, 2.735, 19.234], [2.056, 0.954, 18.436], [7.222, 10.435, 18.184], [8.801, 0.218, 21.752], [6.992, 9.218, 19.775], [5.303, 1.69, 23.135], [8.928, 9.1, 18.004], [8.802, 1.69, 23.137], [5.302, 6.94, 23.138], [7.05, 5.793, 23.562], [8.939, 3.701, 17.603], [3.562, 10.138, 18.082], [7.139, 1.602, 19.616], [0.053, 0.542, 23.562], [1.803, 1.691, 23.135], [10.23, 6.768, 16.502], [0.003, 9.269, 19.984], [1.935, 7.538, 19.616], [7.051, 4.355, 22.037], [0.012, 1.509, 19.716], [0.053, 4.355, 22.036], [4.763, 8.386, 17.807], [7.114, 4.25, 19.788], [7.014, 4.793, 15.49], [8.817, 7.804, 19.52], [1.805, 5.469, 21.745], [10.287, 5.302, 17.904], [3.548, 8.233, 23.507], [8.801, 2.944, 21.553], [1.188, 8.021, 16.291], [8.491, 2.008, 14.342], [9.586, 2.748, 14.774], [1.926, 0.274, 15.912], [2.983, 9.895, 16.118], [5.59, 7.232, 15.928], [7.523, 1.845, 15.271], [8.417, 1.63, 13.01], [3.565, 6.484, 19.88], [5.657, 8.347, 16.67], [7.612, 3.31, 16.35], [5.936, 3.374, 17.41], [1.662, 8.813, 18.078], [7.163, 5.624, 19.184], [2.654, 5.947, 16.403], [8.39, 6.008, 18.488], [6.479, 9.412, 16.617], [0.113, 6.7, 19.432], [0.191, 3.076, 14.025], [2.142, 1.562, 15.593], [2.005, 3.323, 15.959]]}, "structure_after_r2SCAN": {"cell_angstrom": [10.5, 10.5, 29.0], "elements": "Si O O O O O O O O O Si Si O Si O O O O O Si O O Si Si Si O O Si O O O O O Si Si Si Si O O O Si O Si O O Si O Si O O O O O O O Si Si O O Si O Si Si O O Si O O O O O Si Hf Hf O Hf Hf O O O Hf O Hf O O O O O O O O O O O Hf Hf O O O O O O O O O O O Hf O O O Hf O Hf Hf O Hf O O Hf O Hf Hf O O Hf O O Hf O O Hf Hf O Hf O O O Hf O Hf O O Hf B O B O O O O O B Ga O O B B O O O B O Ga", "tags": "01001000000011111010000110011010001111010101011010101011001001100001111011121212221222222221112211222112122112121211121212221112211121211112122111111111111111111111", "positions_angstrom": [[1.001, 0.464, 6.431], [0.814, 9.199, 10.116], [0.733, 9.462, 5.805], [10.414, 1.648, 6.09], [2.865, 8.667, 11.848], [9.079, 9.995, 8.769], [3.467, 5.588, 7.644], [7.79, 6.24, 5.443], [2.524, 7.428, 5.818], [0.857, 7.606, 7.756], [3.625, 1.691, 6.895], [9.263, 5.832, 6.026], [0.971, 3.634, 14.726], [4.234, 9.487, 11.725], [6.012, 2.061, 12.519], [7.624, 3.984, 12.378], [7.28, 6.579, 11.824], [1.061, 4.887, 7.993], [1.004, 10.421, 12.378], [0.24, 6.236, 8.386], [2.949, 3.075, 7.382], [9.174, 3.035, 8.123], [0.988, 7.881, 6.154], [8.123, 5.237, 11.507], [2.5, 3.726, 11.247], [4.939, 6.402, 5.495], [7.831, 2.153, 6.065], [0.689, 1.384, 11.688], [0.274, 6.376, 9.97], [4.55, 7.909, 7.576], [4.787, 1.839, 10.277], [6.599, 3.22, 8.123], [0.977, 0.293, 8.037], [2.572, 4.368, 8.256], [7.474, 2.427, 11.972], [0.047, 10.387, 9.303], [0.487, 6.105, 11.546], [7.48, 8.971, 10.609], [10.41, 6.859, 5.434], [5.45, 8.523, 12.217], [3.802, 6.824, 6.61], [7.75, 2.325, 10.368], [9.294, 2.764, 6.499], [8.069, 4.806, 9.913], [5.089, 1.95, 6.227], [6.473, 7.807, 11.166], [2.986, 4.225, 9.793], [7.906, 3.385, 9.1], [1.854, 2.254, 10.955], [3.947, 0.714, 8.129], [3.437, 4.255, 16.083], [9.305, 6.053, 7.65], [10.262, 1.05, 10.403], [6.349, 5.993, 7.605], [1.646, 4.989, 11.83], [4.571, 1.91, 11.882], [7.565, 9.588, 9.099], [6.233, 4.165, 5.669], [0.662, 7.586, 12.233], [6.339, 5.727, 5.999], [6.504, 0.295, 8.873], [4.968, 0.543, 9.329], [1.3, 8.977, 11.646], [2.498, 0.951, 5.984], [7.126, 8.416, 8.08], [6.422, 2.822, 6.536], [9.533, 4.225, 5.774], [9.615, 5.481, 12.069], [5.677, 7.171, 9.897], [3.724, 3.268, 12.229], [4.511, 9.738, 10.151], [5.906, 7.376, 8.31], [1.678, 2.148, 19.331], [8.87, 2.011, 19.316], [2.08, 5.79, 17.438], [8.807, 6.236, 23.078], [5.222, 6.87, 19.533], [1.803, 7.491, 21.493], [5.103, 0.244, 18.326], [1.806, -0.484, 21.688], [3.556, 8.903, 21.977], [5.305, 7.491, 21.495], [5.548, 4.72, 16.384], [0.059, 5.087, 23.501], [3.556, 2.28, 23.448], [8.806, 4.764, 21.691], [0.056, 7.526, 23.45], [5.304, 2.24, 21.492], [7.052, 2.279, 23.447], [7.055, 7.529, 23.453], [3.557, -0.16, 23.502], [0.666, 9.62, 16.094], [3.595, 2.766, 19.628], [8.862, 0.473, 17.827], [3.556, 3.652, 21.977], [0.056, 8.901, 21.979], [0.25, 2.445, 12.797], [2.548, 6.375, 15.249], [0.056, 2.278, 23.446], [7.055, -0.161, 23.506], [1.806, 2.241, 21.492], [7.056, 6.043, 20.138], [0.01, 3.432, 19.782], [3.556, 5.089, 23.504], [3.533, 8.535, 19.829], [8.805, 7.491, 21.495], [5.308, -0.485, 21.687], [0.054, 9.84, 18.274], [5.956, 5.271, 18.29], [5.305, 4.766, 21.688], [1.292, 3.14, 17.595], [7.055, 8.902, 21.981], [4.029, 0.457, 12.41], [1.807, 6.236, 23.075], [5.485, 2.109, 19.173], [2.09, 0.38, 18.379], [7.219, 9.817, 18.14], [8.805, -0.485, 21.692], [6.992, 8.567, 19.712], [5.306, 0.987, 23.075], [8.929, 8.49, 17.958], [8.806, 0.987, 23.077], [5.305, 6.237, 23.077], [7.054, 5.09, 23.501], [8.973, 3.071, 17.558], [3.562, 9.54, 18.004], [7.136, 0.971, 19.569], [0.056, -0.161, 23.502], [1.807, 0.988, 23.075], [10.246, 6.185, 16.46], [0.02, 8.61, 19.914], [1.953, 6.944, 19.508], [7.054, 3.652, 21.977], [0.024, 0.875, 19.638], [0.057, 3.652, 21.976], [4.755, 7.785, 17.726], [7.118, 3.612, 19.722], [7.09, 4.191, 15.451], [8.828, 7.163, 19.455], [1.808, 4.766, 21.685], [10.281, 4.692, 17.825], [3.552, 7.53, 23.447], [8.805, 2.241, 21.493], [1.164, 7.457, 16.184], [8.426, 1.613, 14.235], [9.466, 2.39, 14.762], [1.904, -0.211, 15.852], [2.999, 9.46, 16.05], [5.605, 6.638, 15.858], [7.503, 1.271, 15.152], [8.377, 1.412, 12.87], [3.567, 5.869, 19.802], [5.658, 7.756, 16.599], [7.641, 2.682, 16.314], [5.944, 2.763, 17.349], [1.655, 8.26, 17.983], [7.166, 4.995, 19.132], [2.714, 5.466, 16.244], [8.398, 5.377, 18.432], [6.472, 8.829, 16.554], [0.141, 6.066, 19.337], [0.08, 2.839, 14.093], [2.033, 1.092, 15.516], [2.039, 2.838, 15.935]]}, "run_times": ["melt and quench of 2 cells with the learned potential PET-MAD, 64 runs (164 atoms): 2,203 to 5,410 s each on 4 vCPUs (AMD EPYC, Intel Xeon).", "r²SCAN relaxation, 128 runs (164 atoms): 99 to 746 s each on 16 vCPUs (AMD EPYC, Intel Xeon).", "HSE06 single point, 4 runs (164 atoms): 382 to 985 s each on 16 vCPUs (AMD EPYC, Intel Xeon)."]}